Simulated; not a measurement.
{"formula": "ZnGa9Al2", "space_group": "P4/mmm", "property": "optical response and colour of a metal", "method": {"name": "r²SCAN", "program": "dft", "known_error": "In our tests on 21 metals, its reflectance near 633 nm missed the measured one by 4 percentage points in the median, but by 19 to 28 in copper, TiN and AuAl₂, and in an earlier test by 38 in VN."}, "notes": ["The spectrum is that of independent particles, without local fields or spin–orbit coupling. The free electrons' damping isn't calculated, but taken as 0.1 eV. The transitions between bands are smeared by 0.1 eV, and their lifetimes, which would smooth peaks and dips, are left out.", "A reflectance is a flat surface's at normal incidence, and the colour is that of its mirror reflection in daylight. They and ε are means over polarisations. The film is free-standing and has that mean ε, and the sunlight is AM1.5G. The sphere is far smaller than the wavelength, and a value for a range is a mean over photon energy.", "The lowest plasmon is taken as the first energy at which ε₁ rises through zero with an ε₂ under 2, or under 5 if that zero is sharp. The strongest peak of energy loss can lie far higher. Over 8 eV ε₁ often grazes zero, so the plasmon can be many eV wide, and another zero could have counted. Its energy hasn't been tested against measurement."], "values": {"unscreened_plasma_energy_of_free_electrons_eV": 11.37, "least_unscreened_plasma_energy_over_polarisations_eV": 11.03, "polarisation_of_plasmon_and_onset": "none, as they are those of the mean ε", "lowest_plasmon_eV": 13.93, "interband_onset_eV": null, "reflectance_percent": {"450 nm": 93, "550 nm": 92, "633 nm": 91, "650 nm": 91}, "permittivity_at_633_nm": {"ε1": -54, "ε2": 19}, "interband_ε2": {"0.5 eV": 180, "0.75 eV": 74, "1 eV": 40, "1.25 eV": 24, "1.5 eV": 20, "2 eV": 16, "3 eV": 4.1, "5 eV": 1.3}, "plasmonic_quality_−ε1/ε2_at_633_nm": 2.8, "colour_CIELAB": {"L*": 97, "a*": 0, "b*": 0, "C*": 1}, "sunlight_absorbed_by_an_opaque_piece_percent": 6, "daylight_through_a_10_nm_film_percent": 9, "width_of_hyperbolic_range_eV": 0.0, "absorption_of_a_small_sphere_in_water_um2_per_um3": {"400 to 700 nm": 2.2, "700 to 1350 nm": 0.53}, "mean_interband_ε2_from_800_to_2500_nm": 55}, "structure": {"cell": {"a": 5.092, "c": 8.097}, "sites": [["Zn", "1a", 0, 0, 0], ["Ga", "1c", 0.5, 0.5, 0], ["Ga", "2e", 0, 0.5, 0.5], ["Ga", "2h", 0.5, 0.5, 0.3334], ["Ga", "4i", 0, 0.5, 0.1662], ["Al", "2g", 0, 0, 0.3304]], "relaxed_in": "r²SCAN", "starting_structure": "a calculated one from the Alexandria database"}, "ground_state": {"method": "r²SCAN", "program": "dft", "energy_above_hull_meV_per_atom": 153, "magnetic_order": "none"}, "notes_on_the_results": {"notes": ["The free electrons' plasma energy is 11.37 eV (11.0 across c and 12.0 along c). With the transitions between bands, the lowest plasmon lies at 13.93 eV, where the mean ε₁ rises through zero and ε₂, with the free electrons' part, is 0.10.", "The mean ε₂ of the transitions between bands is already over 1 at 0.3 eV, the lowest energy that is looked at, so no onset is given. A clear window, in which it stays under 1 just above the plasmon, is looked for only where the plasmon lies under 5 eV.", "At 633 nm, depending on the polarisation, it reflects 88% across c and 97% along c, a contrast of 9 points.", "The absorption of a small sphere of it in water has no strong, clear peak between 0.5 and 5 eV, but rises to 32 μm² per μm³ by 5 eV. The sphere's plasmon needs ε₁ near −3.5 and a small ε₂."]}, "run_times": {"this_property": ["r²SCAN single point with independent-particle optics (12 atoms, 294 k-points, 147-point k-mesh for the optics, 133 bands, k·p interpolation between the k-points): 3.8 min on 4 vCPUs (Intel Xeon)."]}}